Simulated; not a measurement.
{"formula": "HgCdTe2", "space_group": "P3m1", "property": "band gap under pressure", "method": {"name": "r²SCAN+rVV10, from cells of slightly less and more volume with the shape and atoms relaxed, at 0 K", "program": "dft", "known_error": "In our tests of r²SCAN on nine mostly stiff crystals without moments, the gap's dE/d ln V was on average 1.0 eV from the measured one and its dE/dP 7 meV per GPa, though a soft crystal's error per GPa can be many times that."}, "notes": ["The remaining notes are on the crystal's structure and ground state.", "With spin–orbit coupling a gap in r²SCAN+rVV10 is usually too narrow, so it needn't be nearer the real one than the gap without."], "caution": "Some of these results are doubtful; see the notes after them.", "structure": {"cell": {"a": 4.606, "c": 7.556}, "sites": [["Hg", "1a", 0, 0, 0], ["Cd", "1b", "1/3", "2/3", 0.4985], ["Te", "1a", 0, 0, 0.3747], ["Te", "1b", "1/3", "2/3", 0.8731]], "relaxed_in": "r²SCAN+rVV10", "starting_structure": "a calculated one from the Open Quantum Materials Database"}, "values": {"gap_slope_with_pressure_meV_per_GPa": 56.6, "gap_slope_with_log_volume_eV": -2.41, "least_direct_gap_slope_with_log_volume_eV": -2.41, "hydrostatic_bulk_modulus_GPa": 42.6}, "ground_state": {"method": "r²SCAN+rVV10", "program": "dft", "energy_above_hull_meV_per_atom": 9, "band_gap_eV": 0.21, "band_gap_with_spin_orbit_eV": 0.0, "magnetic_order": "none"}, "notes_on_the_results": {"notes": ["With 1% less and more volume (steps of 0.01 in ln V), and the shape and atoms relaxed, the pressure changes by +0.44 and −0.42 GPa, which is a bulk modulus of 42.6 GPa. Each 1% of volume changes a by 0.34% and c by 0.32%.", "The r²SCAN+rVV10 gap changes by +24 meV when squeezed and by −24 meV when stretched, so dE/d ln V is −2.41 eV and dE/dP is 56.6 meV per GPa.", "The gap stays direct, so the least direct gap has nearly the same slope.", "Spin–orbit coupling closes the gap in r²SCAN+rVV10, so these values, which leave it out, may be far off.", "The remaining notes are on the crystal's structure and ground state.", "In r²SCAN+rVV10, a gap as narrow as this crystal's is often half the real one, or less."]}, "run_times": {"this_property": ["r²SCAN+rVV10 relaxation in a fixed cell, 5 runs (4 atoms, 320 k-points): from 11 s (1 step) to 28 s (4 steps) on 4 vCPUs, summing to 87 s.", "r²SCAN+rVV10 single point with band energies, 3 runs (4 atoms, 196 k-points, bands at 117 k-points): 15 to 16 s each on 4 vCPUs (AMD EPYC), summing to 47 s.", "Together these used 8.9 vCPU-minutes."]}}